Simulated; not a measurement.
{"material": "Ag(111) on TiO₂-ended SrTiO₃(001) (cubic perovskite structure)", "family": "metal films on oxides and halides", "design": {"metal": "Ag(111)", "substrate": "SrTiO3(001):TiO2"}, "interface": "Ag(111) on TiO₂-ended SrTiO₃(001) (cubic perovskite structure)", "metal_structure": "fcc", "model": "A clean film on a clean face, at 0 K. It is strained to a common cell with at least six of its atoms to a layer, and never to a smaller one or a multiple of that, even where the two lattices match, so it usually meets the face at many different sites. The work of adhesion is the work to part them, or twice the metal's surface energy if that is less. The contact angle follows from it by the Young–Dupré equation.", "method": "r²SCAN+rVV10 with PAW at 450 eV, in the DFT code. The learned potential PET-MAD searched for the face's reconstruction and the film's placing, and DFT relaxed the lowest that it found, with the ceramic's lower half held and the film's outer layers rigid. There is no dipole correction. Each material's crystal and surface energy, and an insulator's band edges, were calculated once beforehand, and aren't among this design's timed runs.", "check_against_measurements": {"summary": "The work of adhesion was compared with published wetting, mostly read at second hand (Harding 1970, Ogino 1973, Li 1992, Gladkikh 2015, and others). Nearly all is of liquid drops, whose works were divided by 0.78, the median ratio of the liquids' measured tensions to the calculated surface energies. On 46 pairs, changes were 0.73 J/m² off, against 0.84 for predicting none, but changes of substrate alone were no better than predicting none, and Fe, Co and Ni on silica came out about 1 J/m² too low. So the least change is supported only for a change of metal. A single contact angle, fitted to all pairs, does better, at 0.60. Pairs that reacted in the laboratory were left out, though some are allowed here, such as Ti on MgO. The angle was not scored, and the height and the barrier are unchecked. Three pairs that were found later, on Y₂O₃ and BaTiO₃, were missed by 0.4 to 0.6 J/m², and leave those figures nearly as they are. Only 16 of the listed crystals were compared, so the rest are unchecked, as are films of Sb, Bi and compounds.", "properties": {"work of adhesion": {"bar": "missed, with an error in a change of 0.73 J/m² where at most 0.45 was allowed, and 73% of signs right where 80% were needed", "least_change_taken_as_resolved": "0.8 J/m²"}}, "failed": {"a work of adhesion's change between two substrates": "an error in a change of 0.68 J/m², against a bar of 0.45 and 0.60 for predicting no change"}}, "known_limit": "The work to part is the strained film's, while the metal's surface energy is the unstrained one. The contact angle, the cap on the work of adhesion and any interface energy therefore mix the two, and may be biased where the strain changes the film's area by over 5%, as it does in this cell. The size of that bias wasn't calculated.", "warnings": ["A barrier below about 1 eV may be no barrier at all, since r²SCAN's Fermi level stops near its own conduction edge, which lies up to 0.8 eV below HSE06's.", "There is no Hubbard U, and no spin unless the metal is a magnet, so electrons that pass to the oxide's cations are poorly described."], "work_of_adhesion_J_per_m2": 0.86, "work_to_part_J_per_m2": 0.86, "work_to_part_before_sides_relax_J_per_m2": 0.96, "work_to_part_by_PET_MAD_J_per_m2": 0.48, "given_back_as_sides_relax_J_per_m2": {"film": 0.03, "ceramic": 0.06}, "contact_angle_degrees": 108, "metal_surface_energy_J_per_m2": 1.24, "ceramic_surface_energy_mean_of_both_faces_J_per_m2": 1.43, "first_layer_above_highest_ceramic_atom_angstrom": 2.49, "first_layer_to_nearest_ceramic_atom": {"Ag–Sr": {"least_angstrom": 4.46, "mean_angstrom": 4.73, "film_atoms": 12, "film_atoms_near_the_least": 9, "near_means_within_angstrom": 0.35}, "Ag–O": {"least_angstrom": 2.45, "mean_angstrom": 2.75, "film_atoms": 12, "film_atoms_near_the_least": 7, "near_means_within_angstrom": 0.35}, "Ag–Ti": {"least_angstrom": 2.89, "mean_angstrom": 3.1, "film_atoms": 12, "film_atoms_near_the_least": 11, "near_means_within_angstrom": 0.35}}, "in_the_top_angstrom_of_a_cell_of_the_bare_face": "2 O and 1 Ti", "area_angstrom2": 91.1, "film_principal_strains": [0.0633, -0.007], "angle_as_laid_between_film_shortest_in_plane_bond_and_face_shortest_repeat_degrees": 0.0, "k_mesh": [3, 3, 1], "electron_barrier_with_HSE06_edges_eV": 0.26, "ceramic_HSE06_gap_on_its_mesh_eV": 3.36, "barrier_range_over_the_middle_atoms_eV": 0.26, "barrier_definition": "The bulk's HSE06 conduction edge, lined up on the electrostatic potential at the slab's middle atoms, less the slab's r²SCAN+rVV10 Fermi level. The range is the span of those atoms' line-ups. That span is between single sites of a thin, relaxed slab, and isn't the mean's error. In 173 test designs the innermost atoms alone moved the mean by at most about 0.25 eV.", "bulk_HSE06_and_r2SCAN_edges_seconds_on_16_CPUs": 19, "structure_relaxed_by_PET_MAD": {"cell_angstrom": [[3.897, 7.794, 0.0], [-7.794, 7.794, 0.0], [0.0, 0.0, 30.396]], "elements": ["Sr", "Sr", "Sr", "Sr", "Sr", "Sr", "O", "O", "O", "O", "O", "O", "Ti", "Ti", "Ti", "Ti", "Ti", "Ti", "O", "O", "O", "O", "O", "O", "O", "O", "O", "O", "O", "O", "Sr", "Sr", "Sr", "Sr", "Sr", "Sr", "O", "O", "O", "O", "O", "O", "Ti", "Ti", "Ti", "Ti", "Ti", "Ti", "O", "O", "O", "O", "O", "O", "O", "O", "O", "O", "O", "O", "Sr", "Sr", "Sr", "Sr", "Sr", "Sr", "O", "O", "O", "O", "O", "O", "Ti", "Ti", "Ti", "Ti", "Ti", "Ti", "O", "O", "O", "O", "O", "O", "O", "O", "O", "O", "O", "O", "Ag", "Ag", "Ag", "Ag", "Ag", "Ag", "Ag", "Ag", "Ag", "Ag", "Ag", "Ag", "Ag", "Ag", "Ag", "Ag", "Ag", "Ag", "Ag", "Ag", "Ag", "Ag", "Ag", "Ag", "Ag", "Ag", "Ag", "Ag", "Ag", "Ag", "Ag", "Ag", "Ag", "Ag", "Ag", "Ag", "Ag", "Ag", "Ag", "Ag", "Ag", "Ag", "Ag", "Ag", "Ag", "Ag", "Ag", "Ag"], "positions_angstrom": [[-3.896, 3.898, 5.688], [-3.896, 7.795, 5.688], [-3.896, 11.692, 5.688], [-7.793, 7.795, 5.688], [0.001, 3.898, 5.688], [0.001, 7.795, 5.688], [-1.949, 5.846, 5.5], [-1.949, 9.743, 5.5], [-1.949, 13.64, 5.5], [-5.846, 9.743, 5.5], [1.948, 5.846, 5.5], [1.948, 9.743, 5.5], [-1.947, 5.846, 7.4], [-1.947, 9.743, 7.4], [-5.844, 5.846, 7.4], [-5.844, 9.743, 7.4], [1.95, 5.846, 7.4], [-1.947, 1.949, 7.4], [-3.897, 5.846, 7.446], [-3.897, 9.743, 7.446], [-3.897, 13.64, 7.446], [0.0, 1.949, 7.446], [0.0, 5.846, 7.446], [0.0, 9.743, 7.446], [-1.947, 3.897, 7.447], [-1.947, 7.794, 7.447], [-1.947, 11.691, 7.447], [-5.844, 7.794, 7.447], [-5.844, 11.691, 7.447], [1.95, 7.794, 7.447], [-3.897, 3.897, 9.417], [-3.897, 7.794, 9.417], [-3.897, 11.691, 9.417], [0.0, 0.0, 9.417], [0.0, 3.897, 9.417], [0.0, 7.794, 9.417], [-1.949, 5.846, 9.417], [-1.949, 9.743, 9.417], [-5.846, 5.846, 9.417], [-5.846, 9.743, 9.417], [1.948, 5.846, 9.417], [-1.949, 1.948, 9.417], [-1.947, 5.84, 11.313], [-1.951, 9.733, 11.313], [-5.843, 5.842, 11.317], [-5.841, 9.734, 11.312], [1.943, 5.841, 11.316], [-1.95, 1.939, 11.315], [-3.894, 5.851, 11.38], [-3.896, 9.748, 11.36], [-3.898, 13.642, 11.4], [0.002, 1.956, 11.392], [-0.002, 5.848, 11.366], [-0.003, 9.746, 11.379], [-1.949, 3.901, 11.391], [-1.948, 7.796, 11.369], [-1.946, 11.698, 11.399], [-5.847, 7.799, 11.36], [1.949, 3.901, 11.393], [1.952, 7.796, 11.365], [0.012, 11.673, 13.374], [-3.877, 7.775, 13.38], [-3.887, 11.684, 13.377], [-3.882, 15.571, 13.371], [0.014, 3.876, 13.375], [0.004, 7.779, 13.386], [-1.936, 5.878, 13.353], [-1.984, 9.719, 13.336], [-1.928, 13.705, 13.344], [-5.813, 9.72, 13.345], [1.893, 5.882, 13.349], [1.926, 9.72, 13.334], [-1.918, 5.786, 15.192], [-1.916, 9.709, 15.175], [-1.905, 13.596, 15.178], [-5.802, 9.706, 15.182], [1.976, 5.805, 15.186], [1.989, 9.698, 15.17], [-3.898, 5.841, 15.312], [-3.916, 9.831, 15.342], [-3.935, 13.683, 15.244], [-0.019, 1.932, 15.242], [-0.043, 5.868, 15.365], [-0.044, 9.805, 15.272], [-1.947, 3.9, 15.256], [-1.99, 7.837, 15.341], [-1.98, 11.741, 15.221], [-5.816, 7.829, 15.354], [1.895, 3.924, 15.258], [1.876, 7.828, 15.334], [-7.248, 21.06, 17.911], [-5.559, 18.608, 17.956], [-3.94, 16.003, 17.851], [-10.119, 20.959, 18.081], [-8.467, 18.426, 17.889], [-6.803, 15.928, 17.86], [-5.139, 13.324, 18.074], [-11.423, 18.384, 17.836], [-5.896, 23.608, 17.856], [-4.187, 21.141, 17.885], [-2.632, 18.601, 17.949], [-8.879, 23.593, 17.853], [-7.393, 22.786, 20.19], [-5.732, 20.254, 20.216], [-4.112, 17.608, 20.214], [-10.332, 22.777, 20.214], [-8.624, 20.135, 20.266], [-7.027, 17.597, 20.21], [-5.431, 15.046, 20.235], [-11.588, 20.085, 20.29], [-9.968, 17.557, 20.17], [-8.342, 15.029, 20.187], [-2.838, 20.222, 20.257], [-8.997, 25.329, 20.178], [-7.559, 24.468, 22.543], [-5.936, 21.87, 22.543], [-4.312, 19.272, 22.543], [-2.688, 16.674, 22.543], [-8.858, 21.87, 22.543], [-7.234, 19.272, 22.543], [-5.611, 16.674, 22.543], [-3.987, 14.076, 22.543], [-10.157, 19.272, 22.543], [-8.534, 16.674, 22.543], [-6.91, 14.076, 22.543], [-5.286, 11.478, 22.543], [-7.343, 21.004, 24.896], [-5.719, 18.406, 24.896], [-4.095, 15.808, 24.896], [-10.266, 21.004, 24.896], [-8.642, 18.406, 24.896], [-7.018, 15.808, 24.896], [-5.394, 13.21, 24.896], [-11.564, 18.406, 24.896], [-6.044, 23.602, 24.896], [-4.42, 21.004, 24.896], [-2.796, 18.406, 24.896], [-8.966, 23.602, 24.896]]}, "structure_relaxed_by_DFT": {"cell_angstrom": [[3.897, 7.794, 0.0], [-7.794, 7.794, 0.0], [0.0, 0.0, 30.396]], "elements": ["Sr", "Sr", "Sr", "Sr", "Sr", "Sr", "O", "O", "O", "O", "O", "O", "Ti", "Ti", "Ti", "Ti", "Ti", "Ti", "O", "O", "O", "O", "O", "O", "O", "O", "O", "O", "O", "O", "Sr", "Sr", "Sr", "Sr", "Sr", "Sr", "O", "O", "O", "O", "O", "O", "Ti", "Ti", "Ti", "Ti", "Ti", "Ti", "O", "O", "O", "O", "O", "O", "O", "O", "O", "O", "O", "O", "Sr", "Sr", "Sr", "Sr", "Sr", "Sr", "O", "O", "O", "O", "O", "O", "Ti", "Ti", "Ti", "Ti", "Ti", "Ti", "O", "O", "O", "O", "O", "O", "O", "O", "O", "O", "O", "O", "Ag", "Ag", "Ag", "Ag", "Ag", "Ag", "Ag", "Ag", "Ag", "Ag", "Ag", "Ag", "Ag", "Ag", "Ag", "Ag", "Ag", "Ag", "Ag", "Ag", "Ag", "Ag", "Ag", "Ag", "Ag", "Ag", "Ag", "Ag", "Ag", "Ag", "Ag", "Ag", "Ag", "Ag", "Ag", "Ag", "Ag", "Ag", "Ag", "Ag", "Ag", "Ag", "Ag", "Ag", "Ag", "Ag", "Ag", "Ag"], "positions_angstrom": [[-3.896, 3.898, 5.688], [-3.896, 7.795, 5.688], [-3.896, 11.692, 5.688], [-7.793, 7.795, 5.688], [0.001, 3.898, 5.688], [0.001, 7.795, 5.688], [-1.949, 5.846, 5.5], [-1.949, 9.743, 5.5], [-1.949, 13.64, 5.5], [-5.846, 9.743, 5.5], [1.948, 5.846, 5.5], [1.948, 9.743, 5.5], [-1.947, 5.846, 7.4], [-1.947, 9.743, 7.4], [-5.844, 5.846, 7.4], [-5.844, 9.743, 7.4], [1.95, 5.846, 7.4], [-1.947, 1.949, 7.4], [-3.897, 5.846, 7.446], [-3.897, 9.743, 7.446], [-3.897, 13.64, 7.446], [0.0, 1.949, 7.446], [0.0, 5.846, 7.446], [0.0, 9.743, 7.446], [-1.947, 3.897, 7.447], [-1.947, 7.794, 7.447], [-1.947, 11.691, 7.447], [-5.844, 7.794, 7.447], [-5.844, 11.691, 7.447], [1.95, 7.794, 7.447], [-3.897, 3.897, 9.417], [-3.897, 7.794, 9.417], [-3.897, 11.691, 9.417], [0.0, 0.0, 9.417], [0.0, 3.897, 9.417], [0.0, 7.794, 9.417], [-1.949, 5.846, 9.417], [-1.949, 9.743, 9.417], [-5.846, 5.846, 9.417], [-5.846, 9.743, 9.417], [1.948, 5.846, 9.417], [-1.949, 1.948, 9.417], [-1.929, 5.837, 11.316], [-1.932, 9.73, 11.319], [-5.825, 5.84, 11.32], [-5.822, 9.73, 11.317], [1.96, 5.838, 11.318], [-1.932, 1.935, 11.32], [-3.906, 5.853, 11.379], [-3.908, 9.749, 11.355], [-3.911, 13.64, 11.398], [-0.012, 1.958, 11.392], [-0.014, 5.849, 11.357], [-0.016, 9.746, 11.372], [-1.965, 3.902, 11.39], [-1.963, 7.796, 11.364], [-1.959, 11.7, 11.4], [-5.864, 7.801, 11.349], [1.934, 3.902, 11.393], [1.94, 7.797, 11.358], [0.018, 11.67, 13.381], [-3.87, 7.777, 13.386], [-3.883, 11.682, 13.379], [-3.876, 15.572, 13.371], [0.017, 3.873, 13.379], [0.006, 7.782, 13.392], [-1.94, 5.887, 13.352], [-1.994, 9.715, 13.335], [-1.941, 13.723, 13.341], [-5.82, 9.712, 13.342], [1.873, 5.892, 13.346], [1.901, 9.717, 13.331], [-1.912, 5.786, 15.196], [-1.907, 9.718, 15.184], [-1.9, 13.6, 15.182], [-5.793, 9.71, 15.189], [1.984, 5.805, 15.186], [2.001, 9.694, 15.177], [-3.914, 5.84, 15.291], [-3.93, 9.831, 15.324], [-3.948, 13.684, 15.222], [-0.035, 1.925, 15.211], [-0.053, 5.865, 15.36], [-0.058, 9.805, 15.264], [-1.959, 3.901, 15.24], [-2.002, 7.834, 15.33], [-1.99, 11.74, 15.194], [-5.824, 7.83, 15.36], [1.88, 3.922, 15.238], [1.855, 7.825, 15.334], [-7.258, 21.072, 17.835], [-5.563, 18.615, 17.893], [-3.946, 15.998, 17.815], [-10.13, 20.961, 18.009], [-8.479, 18.43, 17.826], [-6.792, 15.946, 17.781], [-5.153, 13.332, 18.01], [-11.43, 18.371, 17.764], [-5.904, 23.614, 17.769], [-4.187, 21.157, 17.814], [-2.635, 18.596, 17.88], [-8.908, 23.589, 17.778], [-7.402, 22.786, 20.103], [-5.739, 20.26, 20.124], [-4.119, 17.616, 20.137], [-10.341, 22.768, 20.135], [-8.631, 20.134, 20.172], [-7.031, 17.601, 20.123], [-5.441, 15.051, 20.15], [-11.598, 20.073, 20.19], [-9.974, 17.551, 20.083], [-8.349, 15.036, 20.099], [-2.846, 20.222, 20.163], [-9.005, 25.32, 20.09], [-7.553, 24.465, 22.42], [-5.929, 21.867, 22.42], [-4.306, 19.269, 22.42], [-2.682, 16.671, 22.42], [-8.852, 21.867, 22.42], [-7.228, 19.269, 22.42], [-5.604, 16.671, 22.42], [-3.981, 14.072, 22.42], [-10.151, 19.269, 22.42], [-8.527, 16.671, 22.42], [-6.904, 14.072, 22.42], [-5.28, 11.474, 22.42], [-7.336, 21.001, 24.773], [-5.713, 18.403, 24.773], [-4.089, 15.805, 24.773], [-10.259, 21.001, 24.773], [-8.636, 18.403, 24.773], [-7.012, 15.805, 24.773], [-5.388, 13.206, 24.773], [-11.558, 18.403, 24.773], [-6.038, 23.599, 24.773], [-4.414, 21.001, 24.773], [-2.79, 18.403, 24.773], [-8.96, 23.599, 24.773]]}, "run_times": ["search of a film's placings with PET-MAD (138 atoms): 98 s on 16 vCPUs (AMD EPYC).", "r²SCAN+rVV10 relaxation of a slab, 5 runs (48 to 138 atoms): 46 to 438 s each on 16 vCPUs (AMD EPYC, Intel Xeon).", "r²SCAN+rVV10 levels of a slab (138 atoms): 191 s on 16 vCPUs (Intel Xeon)."]}